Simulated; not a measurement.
{"formula": "LaSc2Zr", "space_group": "Pmmm", "property": "optical response and colour of a metal", "method": {"name": "r²SCAN", "program": "dft", "known_error": "In our tests on 21 metals, its reflectance near 633 nm missed the measured one by 4 percentage points in the median, but by 19 to 28 in copper, TiN and AuAl₂, and in an earlier test by 38 in VN."}, "notes": ["The spectrum is that of independent particles, without local fields or spin–orbit coupling. The free electrons' damping isn't calculated, but taken as 0.1 eV. The transitions between bands are smeared by 0.1 eV, and their lifetimes, which would smooth peaks and dips, are left out.", "A reflectance is a flat surface's at normal incidence, and the colour is that of its mirror reflection in daylight. They and ε are means over polarisations. The film is free-standing and has that mean ε, and the sunlight is AM1.5G. The sphere is far smaller than the wavelength, and a value for a range is a mean over photon energy. The dip is the lowest clear local minimum from 390 to 750 nm, and its place is only rough.", "r²SCAN misplaces the f levels of La, so the transitions from or to them are unreliable.", "The lowest plasmon is taken as the first energy at which ε₁ rises through zero with an ε₂ under 2, or under 5 if that zero is sharp. The strongest peak of energy loss can lie far higher. Over 8 eV ε₁ often grazes zero, so the plasmon can be many eV wide, and another zero could have counted. Its energy hasn't been tested against measurement."], "values": {"unscreened_plasma_energy_of_free_electrons_eV": 3.49, "least_unscreened_plasma_energy_over_polarisations_eV": 2.73, "polarisation_of_plasmon_and_onset": "along a", "lowest_plasmon_eV": 12.83, "interband_onset_eV": null, "reflectance_percent": {"450 nm": 55, "550 nm": 56, "633 nm": 60, "650 nm": 60}, "permittivity_at_633_nm": {"ε1": -5.7, "ε2": 18}, "dip_in_reflectance": {"wavelength_nm": 450, "reflectance_percent": 55}, "interband_ε2": {"0.5 eV": 91, "0.75 eV": 49, "1 eV": 40, "1.25 eV": 33, "1.5 eV": 26, "2 eV": 17, "3 eV": 14, "5 eV": 4.4}, "plasmonic_quality_−ε1/ε2_at_633_nm": 0.32, "colour_CIELAB": {"L*": 80, "a*": 1, "b*": 1, "C*": 2}, "sunlight_absorbed_by_an_opaque_piece_percent": 37, "daylight_through_a_10_nm_film_percent": 25, "width_of_hyperbolic_range_eV": 0.0, "absorption_of_a_small_sphere_in_water_um2_per_um3": {"400 to 700 nm": 17, "700 to 1350 nm": 4.8}, "mean_interband_ε2_from_800_to_2500_nm": 43}, "structure": {"cell": {"a": 3.499, "b": 4.332, "c": 7.122}, "sites": [["La", "1a", 0, 0, 0], ["Sc", "2t", 0.5, 0.5, 0.2813], ["Zr", "1c", 0, 0, 0.5]], "relaxed_in": "r²SCAN", "starting_structure": "a calculated one from the Alexandria database"}, "ground_state": {"method": "r²SCAN", "program": "dft", "energy_above_hull_meV_per_atom": 110, "magnetic_order": "none"}, "notes_on_the_results": {"notes": ["The free electrons' plasma energy is 3.49 eV (4.1 along a, 2.7 along b and 3.5 along c). The plasmon is given for light polarised along a, where the crystal conducts best. That polarisation's ε₁ first rises through zero at 7.56 eV, but with an ε₂ of 2.2 that is too damped to count as a plasmon. With such a loss a zero counts only if its width is under a fifth of its energy, and this one's width is 1.73 eV. The lowest zero that is sharp, or has little loss, is the plasmon at 12.83 eV.", "For light polarised along a, the ε₂ of the transitions between bands is already over 1 at 0.3 eV, the lowest energy that is looked at, so no onset is given. A clear window, in which it stays under 1 just above the plasmon, is looked for only where the plasmon lies under 5 eV.", "At 633 nm, depending on the polarisation, it reflects 66% along a, 57% along b and 56% along c, a contrast of 10 points.", "The absorption of a small sphere of it in water has no strong, clear peak between 0.5 and 5 eV, but rises to 122 μm² per μm³ by 5 eV. The sphere's plasmon needs ε₁ near −3.5 and a small ε₂.", "From 0.54 eV to 1.17 eV, ε₁ is negative for one polarisation and positive for another, and that is the widest of several such stretches. But to count as hyperbolic it has to be larger in size than ε₂ in both, and no such range is 0.05 eV wide. Within that stretch it comes nearest at 0.96 eV, where ε is −11 + 34i along a, 9.3 + 44i along b and −31 + 47i along c."]}, "run_times": {"this_property": ["r²SCAN single point with independent-particle optics (4 atoms, 560 k-points, 280-point k-mesh for the optics, 83 bands, k·p interpolation between the k-points): 62 s on 4 vCPUs (Intel Xeon)."]}}